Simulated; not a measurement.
{"formula": "ScAu", "space_group": "Pm-3m", "property": "thermal expansion", "method": {"name": "harmonic phonons by finite displacements in r²SCAN", "program": "Our DFT code for the forces and phonopy 4.13 for the interpolation, with our own scripts for the force constants and sums", "known_error": "In our tests of r²SCAN, 11 of 136 crystals with a measured structure had an imaginary mode, and in 7 crystals whose lowest mode was at 20i to 73i cm⁻¹, VASP's lay within 9 cm⁻¹ of it."}, "notes": ["The electrons are smeared by 0.15 eV, which weakens any anomaly that comes from the Fermi surface.", "In a metal an imaginary mode can depend on the functional: in our test on a compound without moments, one of about 70i cm⁻¹ in r²SCAN was a real 75 in PBEsol.", "The k-points can move a metal's low modes far: in our tests a denser mesh raised one by half in one metal, and made a large imaginary one real in another.", "The values leave out spin–orbit coupling."], "structure": {"cell": {"a": 3.384}, "sites": [["Sc", "1a", 0, 0, 0], ["Au", "1b", 0.5, 0.5, 0.5]], "relaxed_in": "r²SCAN", "starting_structure": "a measured one from the Crystallography Open Database"}, "values": {"mean_linear_expansion_at_300_K_1e-6_per_K": null}, "ground_state": {"method": "r²SCAN", "program": "our DFT code", "energy_above_hull_meV_per_atom": 0, "magnetic_order": "none"}, "notes_on_the_results": {"notes": ["No expansion was calculated, since the quasi-harmonic approximation needs every phonon to be real.", "There are imaginary modes at 1 of the 6 wavevectors that were calculated. The lowest calculated mode is 19i cm⁻¹ at M. It has 96% of its kinetic energy on Au. Au moves furthest. So the crystal, as calculated, would probably distort at 0 K, unless zero-point motion prevents it. Heat can make such a structure stable, which harmonic phonons can't show."]}, "run_times": {"this_property": ["Our DFT code, r²SCAN single point, 2 runs (2 atoms): 18 s (6,912 k-points) and 23 s (16,000 k-points) on 4 vCPUs (Intel Xeon).", "Our DFT code, r²SCAN single point, 8 runs: from 22 s (4 atoms, 3,456 k-points) to 99 s (8 atoms, 1,728 k-points) on 16 vCPUs (Intel Xeon), summing to 6.9 min.", "phonopy, phonon spectrum and thermal properties from given force constants (2 atoms): 1 s on 4 vCPUs (AMD EPYC).", "phonopy, phonon density of states from given force constants (2 atoms): 2 s on 4 vCPUs (AMD EPYC).", "Together these used 1.9 vCPU-hours."]}}